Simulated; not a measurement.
{"formula": "MoP", "space_group": "P-6m2", "property": "orbital make-up of the electronic states", "method": {"name": "r²SCAN, with Löwdin's projections of the states", "program": "our DFT code", "known_error": "In our tests on 61 crystals, our DFT code and VASP agreed within 0.05 eV on a centre and 1 point on a share nine times in ten, but another choice of orbitals often changes a share by 10 to 60% of itself, and typically moves a centre by 0.1 eV, or by 0.3 for an early metal's d and 0.7 for a metal's p."}, "notes": ["Our DFT code projects the states on free atoms' orbitals, made orthogonal by Löwdin's method, and our own script averages over energy, so counts and shares are approximate.", "A shell's centre is the mean energy of the middle 80% of its filled states, over all its element's atoms, and its marks are the means around their 10% and 90% points. Its count includes its share of the bonds, so a formally empty shell has one too.", "Energies are from the Fermi level, and states are counted down to −17 eV. A shell may have gaps between its marks, so its centre is a mean and needn't be a level. Weight in a distant band can pull a mark far out, and the centre too.", "Densities of states are of both spins, and are converged to about 5%, except beside narrow peaks and in dips. Those at the Fermi level are averaged over about 0.1 eV, so beside a steep edge they take in its tail.", "The rest of the states lies in shells that aren't named, such as most elements' outer s, or in no orbital, as between the atoms. Most metals' empty p shells aren't projected on, so their neighbours' counts and shares take in part of that weight."], "structure": {"cell": {"a": 3.235, "c": 3.182}, "sites": [["Mo", "1a", 0, 0, 0], ["P", "1d", "1/3", "2/3", 0.5]], "relaxed_in": "r²SCAN", "starting_structure": "a measured one from the Crystallography Open Database"}, "values": {"filled_shells": {"Mo 4d": {"electrons_per_atom": 5.5, "centre_eV": -3.35, "lower_mark_eV": -7.9, "upper_mark_eV": -0.7}, "P 3p": {"electrons_per_atom": 3.4, "centre_eV": -4.9, "lower_mark_eV": -7.0, "upper_mark_eV": -2.6}}, "states_at_the_fermi_level_per_eV_per_atom": 0.37, "mean_states_per_eV_per_atom_in_ranges_from_the_fermi_level": {"−1.5 to 0 eV": 0.39, "−0.3 to 0 eV": 0.46, "0 to 0.3 eV": 0.32, "0 to 1.5 eV": 0.39}, "shares_at_the_fermi_level_percent": {"Mo 4d": 85, "P 3p": 10, "the rest": 4}, "states_at_the_fermi_level_per_eV_per_atom_of_its_element": {"Mo 4d": 0.63, "P 3p": 0.076}}, "ground_state": {"method": "r²SCAN", "program": "our DFT code", "energy_above_hull_meV_per_atom": 0, "magnetic_order": "none"}, "notes_on_the_results": {"notes": ["Within 1.5 eV of the Fermi level the density of states, per eV and atom and averaged over about 0.1 eV, is highest (0.87) at the upper end of that range. Within 1.5 eV of the Fermi level it is lowest (0.19) at −1.05 eV."]}, "run_times": {"this_property": ["Our DFT code, r²SCAN single point with density of states (2 atoms, 1,859 k-points, 11,109-point k-mesh for the density of states): 9 s on 4 vCPUs (AMD EPYC)."]}}